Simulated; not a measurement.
{"fragment": "BH2", "formula": "BH2", "covered_by": "N(CH3)2*, 5 in the cell, or 4.5 a nm²", "face": "Mo(110)", "about": "Part of a network of reactions for the thermal atomic layer deposition of Mo on itself. The slab was cut from the crystal at rev-vdW-DF2's lattice (a = 3.149 Å), and is 6.7 Å thick, with its lowest 50% of atoms held. In rev-vdW-DF2's tests of this slab with Cl, CO and an adatom, a finer k-mesh than the energies' moved an energy of adsorption by up to 0.03 eV (1.5%), a wider cell (where the site was the same) by 0.02 eV (0.8%), and more held layers by 0.02 eV (0.9%), where the percentages are of those energies' mean size. ", "method": "Plane-wave PAW DFT in our DFT code. rev-vdW-DF2 made the structures and vibrations, from starts that learned potentials proposed, and r²SCAN+rVV10, optB88-vdW and RPBE are single points on those structures. optB88-vdW is close kin to rev-vdW-DF2, so their agreement shows little. RPBE has no dispersion, so it binds large fragments too weakly, to the slab and to each other. A star marks what is adsorbed. Energies are electronic, with no zero-point energy unless they say so. PET-MAD ran with D3 dispersion. The slab is Mo64, with its lowest 32 atoms held, in a cell of 1.12 nm² by 25 Å, with a dipole correction. Its k-mesh is 2×2 shifted for structures and 3×3 for energies, which are extrapolated from a Gaussian smearing of 0.2 eV. Each energy had a search for lower electronic states. rev-vdW-DF2's also tested for a magnet, and the other methods have spin only where it found one. In a bond or a structure the slab's atoms are marked (s) and the layer's (l), and z is from the slab's highest atom under the layer alone. Atoms count as bonded within 1.22 times the sum of their covalent radii plus 0.1 Å, and hollows of different stacking aren't told apart. Wavenumbers are with the slab held still, so by the reduced mass the stretch of a bond to one of its atoms is too low, by up to about half where that atom is much the lighter. The layer is held still too, so the stretch of a heavy atom's bond to one of its light atoms can be several times too low. The layer's copies are spectators, and whatever the equation names is added to them. Every structure has that same count, which stay whole on the slab but are arranged anew, and its energy is taken against the layer alone, as its own search arranged it, which needn't be the lowest way. What is added can squeeze the spectators into the rest of a small cell, which can cost more than on a wide face at this coverage. Only a metal atom that is added, bare or in a complex, may bond to spectators, and not if one of its ligands is their like. Any other bond to one counts as another species, and so as another step. Whether such a layer would form, or last at a process's temperature, isn't tested here.", "the_layer_alone_in_rev-vdW-DF2": {"copies_by_their_bonds": {"N to 2 Mo": 3, "H to 1 Mo; N to 2 Mo": 2}}, "known_errors": ["Against 9 binding energies of H, O and small molecules on Ru, Rh and Ir, derived from measurements, the mean absolute error was 0.33 eV (29% of the mean size) in rev-vdW-DF2, 0.49 (43%) in r²SCAN+rVV10, 0.33 (29%) in optB88-vdW and 0.29 (25%) in RPBE. In rev-vdW-DF2, all of them were too strong. RPBE's error is mostly that of NH₃ and two alkanes, which it binds too weakly or not at all. In rev-vdW-DF2, 7 differences between them of over 0.2 eV (0.61 on average) were 25% off, and 100% had the right sign. So rev-vdW-DF2 missed our pass mark (0.2 eV and 25%, with differences under 50% off and 85% right in sign). Trends between faces are barely tested. No measured case had a halogen, a precursor or a large ligand, or was on Mo or a compound.", "That check is of clean faces. Among spectators only two values were checked, water's binding among O on Ru and CO's barrier to burning among O on Rh (with 0.44 of a layer, against the measured 0.5), and the mean absolute error was 0.18 eV (20% of the mean size) in rev-vdW-DF2, 0.33 (37%) in r²SCAN+rVV10, 0.18 (21%) in optB88-vdW and 0.27 (30%) in RPBE. These are too few for a pass.", "A lower arrangement may exist. A fragment that is no step's reactant has seldom had such a start.", "Of 161 random states and tops on covered faces, a search twice as long from another seed found one lower by over 0.1 eV for 29 (18%), by 1.12 eV at most, and only a higher one for 25. It found one for 1 of the 2 that had none.", "In 14 random cases with no spin in the narrower cells, VASP's r²SCAN+rVV10 gave the saddles' heights over their two ends within 0.008 eV of this program's on average (1.0% of their mean size), and 0.04 eV at worst."], "search": "The learned potential PET-MAD relaxed 72 starts, and then 32 changes to the lowest. Some were set aside, as a spectator broke up (20 starts). Another learned potential relaxed the lowest again. DFT relaxed 5 of the proposed structures.", "reaction": "BH3(g) → BH2* + 0.5 H2(g)", "its_energy_eV": {"covered": {"rev-vdW-DF2": -1.87, "r²SCAN+rVV10": -2.08, "optB88-vdW": -1.69, "RPBE": -1.17, "range": "0.91 eV, 53% of their mean size (0.39 eV without RPBE)", "signs": "agree"}, "clean": {"rev-vdW-DF2": -2.46, "r²SCAN+rVV10": -2.66, "optB88-vdW": -2.31, "RPBE": -2.05}}, "rise_from_the_clean_face_eV": {"rev-vdW-DF2": 0.59, "r²SCAN+rVV10": 0.58, "optB88-vdW": 0.62, "RPBE": 0.88, "range": "0.30 eV, 45% of their mean size (0.04 eV without RPBE)", "signs": "agree"}, "in_rev-vdW-DF2": {"bonded": "B to 4 Mo; H to 1 Mo", "bonded_on_the_clean_face": "B to 4 Mo; H to 1 Mo (×2)", "bonds_to_the_slab_Å": {"B1–Mo(s)": [2.17, 2.31, 2.57, 2.76], "H2–Mo(s)": [1.85]}, "own_bonds_Å": {"B1–H2": 1.31, "B1–H3": 1.21}, "bader_charge_e": -0.74, "bader_charges_e": {"B1": 0.35, "H2": -0.51, "H3": -0.58}, "work_function_eV": {"the_layer_alone": 3.07, "with_it": 3.18}, "wavenumbers_cm-1": "205 378 454 508 608 766 1497 1795 2470", "to_the_nearest_spectators_Å": ["B1–H(l) 2.55", "H2–H(l) 2.58", "B1–C(l) 3.27"], "structure_Å": "B1 0.00 0.00 1.28; H2 0.86 0.96 1.49; H3 -0.32 -0.28 2.42; Mo(s) -0.92 -1.44 -0.27; Mo(s) -1.78 1.13 -0.19; Mo(s) 1.79 -1.51 -0.18; Mo(s) 0.96 1.05 -0.35; H(l) -1.65 -1.90 1.75; H(l) 2.87 1.98 2.75; C(l) 2.73 -1.05 2.76"}, "run_times": ["a search for a fragment's layers with the learned potential PET-MAD (136 atoms): 2,316 s on 16 vCPUs (AMD EPYC).", "anneals by molecular dynamics, and relaxations with a learned potential, and not DFT (109 atoms): 113 s on one shared H100.", "relaxations with a learned potential, and not DFT, 2 runs (109 to 112 atoms): 2 s each on one shared H100.", "rev-vdW-DF2 relaxation of a slab in our DFT code, 10 runs (109 to 112 atoms): 74 to 628 s each on 16 vCPUs (AMD EPYC, Intel Xeon).", "rev-vdW-DF2 single point on a slab in our DFT code, with a search for lower electronic states, 4 runs (109 to 112 atoms): 50 to 389 s each on 16 vCPUs (AMD EPYC).", "a search for a fragment's poses with the learned potential PET-MAD (67 atoms): 129 s on 16 vCPUs (AMD EPYC).", "a search for a fragment's poses among spectators with the learned potential PET-MAD (112 atoms): 617 s on 16 vCPUs (Intel Xeon).", "r²SCAN+rVV10 single point on a slab in our DFT code, with a search for lower electronic states, 2 runs (109 to 112 atoms): 133 to 197 s each on 16 vCPUs (AMD EPYC).", "optB88-vdW single point on a slab in our DFT code, with a search for lower electronic states, 2 runs (109 to 112 atoms): 53 to 72 s each on 16 vCPUs (AMD EPYC).", "RPBE single point on a slab in our DFT code, with a search for lower electronic states, 2 runs (109 to 112 atoms): 45 to 99 s each on 16 vCPUs (AMD EPYC, Intel Xeon).", "rev-vdW-DF2 force constants of an adsorbate by finite differences in our DFT code (112 atoms): 1,062 s on 16 vCPUs (Intel Xeon)."]}